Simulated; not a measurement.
{"series": "Guests making the same hops into vacancies of amorphous Ni₅₀Ta₅₀, in which only the guest changes", "guest": "P", "host": "amorphous Ni₅₀Ta₅₀", "what": "One P atom on a site of Ni or Ta, hopping into a vacancy of that site's element beside it. A real glass needn't diffuse by vacancies, which can close up, above all when it's warm.", "method": "Plane-wave PAW DFT in our DFT code, in neutral cells at the host's own lattice, with a Gaussian smearing of 0.1 eV and no vibrational terms. r²SCAN relaxed the atoms to about 0.025 eV/Å, and ran climbing-image elastic bands to 0.06, at the one k-point (¼, ¼, ¼) and without the program's default test that a top has only one unstable direction. Its energies are single points with a search for lower electronic states, on a shifted 2×2×2 mesh, with a smooth cutoff centred on 510 eV, and are extrapolated to no smearing. PBEsol and RPBE have the same structures, scaled to the host's volume in that functional, with no relaxation or search of their own, so a very low barrier can come out negative. They start from r²SCAN's state, or for a foreign guest from V to Ni afresh, with a moment on it.", "search": "The learned potential PET-MAD-S 1.6 tried 96 random vacancies, each with up to three of its nearest like atoms. 76 stayed open at both ends of a hop with a barrier, and each took its easiest such hop. r²SCAN ran 12 of them for the host's own atom, and these are among those that it confirmed. So they aren't a fair sample of all its sites, and probably favour that atom over a guest. A guest starts from that atom's band. The potential also relaxed three bowed paths for it, and r²SCAN ran the lowest that went another way, if that was about as low. Other neighbours' hops, and the vacancy's way back round the guest, weren't tried.", "definitions": "The substitution energy is that of exchanging a host atom for the guest, with both elements as reservoirs. It and the binding count from any lower state to which the host relaxed once its atom was put back (host_settled_by_eV). A vacancy's formation energy is against its own element too. The binding is positive where the guest makes the vacancy cheaper to form. The barrier is the path's top over its start. The activation over the host's own atom is the guest's barrier, less that atom's on the same hop and less the binding. An element's reference is its crystal, relaxed in each functional: black P, which swells by over 30% in RPBE; face-centred cubic Ni (μB an atom: 0.7 in r²SCAN, 0.6 in PBEsol, 0.7 in RPBE); body-centred cubic Ta. A rate is (kT/h) exp(−barrier/kT), with that prefactor assumed, for a guest that is already at the start. It ignores the hop back, and so is no rate of diffusion. Neighbours lie within 0.45 Å of the sum of the two covalent radii. Charges and volumes are Bader's, and are null where the program warned of unstable basins at or beside the guest, and for Be, whose charges proved erratic. Moments are Hirshfeld's, and in a host that is otherwise no magnet a small one on the cell alone may be an artefact. atoms_near lists those within 3.6 Å of the guest, by their x, y and z from it in Å. band is at the one k-point, and gives each image's distance of the guest from its start in Å, and its energy in eV. Of the other bands, an unfinished one was usually stopped as too high, so its top is no saddle, and one to no well ends under 0.05 eV below its top. band's_warnings are the program's own codes. estimated_change_at_a_relaxed_volume_eV comes from the pressures and the bulk modulus, and isn't included in any value.", "lab_check": "This missed its check. In 14 cases in glasses of metals alone, changes between guests in the main method's mean activation over the host's own atom were set against those in measured activation energies of diffusion (Hahn et al., 1987; Dörner and Mehrer, 1991; Sharma et al., 1994; Faupel et al., 2003). They were off by a mean of 0.28 eV, or 99% of their measured size, and 3 of the 6 over 0.3 eV had the right sign. No barrier, binding, substitution energy or vacancy's energy was checked by itself.", "known_errors": "Sites differ, and one guest's barriers in one host scatter by a median 60% of their mean. A missed path leaves a barrier too high. Twice as many bowed paths from another seed moved 48 barriers by a mean of 0.000 eV (0.0% of their mean size). Going from the one k-point to the mesh moved 1309 barriers of voids and vacancies by a mean of 0.05 eV (5% of their mean size), and a 3×3×3 mesh then moved 16 voids' barriers by a mean of 0.02 eV (1% of their mean size). VASP's r²SCAN, on the same structures, differed from 23 barriers by a mean of 0.005 eV (0.5% of their mean size). The test of a top's order left 13 voids' barriers unchanged, 12 of them in metallic glasses. Three more, in trial cells of nitrides, gave no comparison, as the repeat found a lower start. No larger cell was tried.", "the_host": {"cells": "3 periodic cells with no surface, chosen from four or five for a low energy and no strong Bragg peak, though so small a cell can be partly ordered or demixed. Learned potentials quenched them from the melt (NEP89, under 1 GPa, at about 2 and 8 K/ps). The learned PET-MAD-S 1.6 annealed each briefly and kept whichever of 450 or more local disturbances, swaps of unlike atoms among them, lowered it, and r²SCAN relaxed it to about zero stress. Such a glass can still settle further, and a deposited film can be more porous, less pure or crystalline.", "atoms_in_a_cell": {"Ni": 50, "Ta": 50}, "in_r²SCAN_without_spin": {"density_g_cm3": 13.91, "one_cell's_rough_bulk_modulus_GPa": 230, "states_at_the_Fermi_level_per_eV_and_atom": 0.83, "mean_Bader_charges_e": {"Ni": -0.81, "Ta": 0.81}}}, "over_the_hops": {"on_Ni_sites": {"substitution_energy_eV": {"count": 2, "mean": {"r²SCAN": -1.14, "PBEsol": -1.17, "RPBE": -0.87}, "r²SCAN's_range": [-1.48, -0.79], "r²SCAN's_standard_error": 0.35, "methods'_agreement_beyond_0.05_eV": {"on_each_member's_sign": {"agree": 2, "disagree": 0}, "on_each_pair's_order": {"agree": 1, "disagree": 0}}}, "binding_to_the_vacancy_eV": {"count": 2, "mean": {"r²SCAN": 0.23, "PBEsol": 0.21, "RPBE": 0.23}, "r²SCAN's_range": [0.02, 0.44], "r²SCAN's_standard_error": 0.21, "methods'_agreement_beyond_0.05_eV": {"on_each_member's_sign": {"agree": 1, "disagree": 0, "too_close_to_tell": 1}, "on_each_pair's_order": {"agree": 1, "disagree": 0}}}, "barrier_eV": {"count": 2, "mean": {"r²SCAN": 1.04, "PBEsol": 1.06, "RPBE": 0.87}, "r²SCAN's_range": [0.63, 1.45], "r²SCAN's_standard_error": 0.41, "methods'_agreement_beyond_0.05_eV": {"on_each_member's_sign": {"agree": 2, "disagree": 0}, "on_each_pair's_order": {"agree": 1, "disagree": 0}}}, "activation_over_the_host's_own_atom_eV": {"count": 2, "mean": {"r²SCAN": -0.71, "PBEsol": -0.65, "RPBE": -0.71}, "r²SCAN's_range": [-1.11, -0.32], "r²SCAN's_standard_error": 0.39, "methods'_agreement_beyond_0.05_eV": {"on_each_member's_sign": {"agree": 2, "disagree": 0}, "on_each_pair's_order": {"agree": 1, "disagree": 0}}}}, "on_Ta_sites": {"substitution_energy_eV": {"count": 2, "mean": {"r²SCAN": -1.32, "PBEsol": -1.43, "RPBE": -1.13}, "r²SCAN's_range": [-1.53, -1.11], "r²SCAN's_standard_error": 0.21, "methods'_agreement_beyond_0.05_eV": {"on_each_member's_sign": {"agree": 2, "disagree": 0}, "on_each_pair's_order": {"agree": 1, "disagree": 0}}}, "binding_to_the_vacancy_eV": {"count": 1, "mean": {"r²SCAN": 0.01, "PBEsol": -0.02, "RPBE": 0.01}, "methods'_agreement_beyond_0.05_eV": {"on_each_member's_sign": {"agree": 0, "disagree": 0, "too_close_to_tell": 1}}}, "barrier_eV": {"count": 2, "mean": {"r²SCAN": 0.87, "PBEsol": 0.8, "RPBE": 0.79}, "r²SCAN's_range": [0.73, 1.0], "r²SCAN's_standard_error": 0.13, "methods'_agreement_beyond_0.05_eV": {"on_each_member's_sign": {"agree": 2, "disagree": 0}, "on_each_pair's_order": {"agree": 1, "disagree": 0}}}, "activation_over_the_host's_own_atom_eV": {"count": 1, "mean": {"r²SCAN": 0.74, "PBEsol": 0.73, "RPBE": 0.6}, "methods'_agreement_beyond_0.05_eV": {"on_each_member's_sign": {"agree": 1, "disagree": 0}}}}}, "hops": [{"hop": 1, "cell": 1, "between_sites_of": "Ni", "barrier_eV": {"r²SCAN": 0.63, "PBEsol": 0.55, "RPBE": 0.54}, "end_over_start_eV": {"r²SCAN": 0.13, "PBEsol": 0.12, "RPBE": 0.11}, "substitution_energy_eV": {"r²SCAN": -1.48, "PBEsol": -1.51, "RPBE": -1.19}, "binding_to_the_vacancy_eV": {"r²SCAN": 0.02, "PBEsol": -0.01, "RPBE": 0.04}, "activation_over_the_host's_own_atom_eV": {"r²SCAN": -0.32, "PBEsol": -0.3, "RPBE": -0.33}, "barrier_of_the_host's_own_atom_eV": {"r²SCAN": 0.93, "PBEsol": 0.86, "RPBE": 0.83}, "vacancy's_formation_energy_with_no_guest_eV": {"r²SCAN": 1.58, "PBEsol": 1.68, "RPBE": 1.55}, "log10_of_the_hop's_rate_per_s": {"100 °C": {"r²SCAN": 4.4, "PBEsol": 5.4, "RPBE": 5.6, "spread": 1.2}, "400 °C": {"r²SCAN": 8.5, "PBEsol": 9.0, "RPBE": 9.1, "spread": 0.6}}, "in_r²SCAN": {"with_no_vacancy": {"distance_from_the_site_Å": 0.2, "neighbours": {"Ni": {"count": 2, "shortest_Å": 2.2, "mean_Å": 2.29}, "Ta": {"count": 8, "shortest_Å": 2.59, "mean_Å": 2.71}}, "charge_e": -1.4, "volume_Å³": 16.2, "moment_μB": 0.0}, "at_the_start": {"neighbours": {"Ni": {"count": 1, "shortest_Å": 2.23, "mean_Å": 2.23}, "Ta": {"count": 7, "shortest_Å": 2.51, "mean_Å": 2.57}}, "charge_e": -1.57, "volume_Å³": 17.2, "moment_μB": 0.0, "atoms_near": "Ni -0.52 1.08 1.87; Ta -2.19 -0.90 0.83; Ta -0.23 0.12 -2.51; Ta 0.92 2.37 -0.08; Ta 0.07 -2.56 0.16; Ta 2.32 0.29 -1.12; Ta 1.89 -0.20 1.77; Ta -2.08 1.61 -0.40; Ta -0.22 -1.77 3.09"}, "at_the_top": {"neighbours": {"Ta": {"count": 7, "shortest_Å": 2.37, "mean_Å": 2.72}}, "charge_e": -1.33, "volume_Å³": 18.9, "moment_μB": 0.0, "atoms_near": "Ta 0.56 1.25 -1.94; Ta -1.55 -0.11 1.93; Ta 0.55 -2.09 1.23; Ta -1.39 2.23 0.41; Ta 1.86 -1.36 -1.36; Ta 2.94 1.14 -0.31; Ta -2.82 -0.04 -1.53; Ni 0.06 1.78 2.79; Ta -2.20 -2.47 -0.11; Ni 0.29 -3.19 -1.06; Ta 1.43 2.96 0.78; Ta -1.05 -1.92 -2.76; Ta 2.35 0.51 2.59"}, "moving_most_across_the_top": "the guest", "at_the_end": {"neighbours": {"Ni": {"count": 1, "shortest_Å": 2.48, "mean_Å": 2.48}, "Ta": {"count": 7, "shortest_Å": 2.46, "mean_Å": 2.56}}, "charge_e": -1.63, "volume_Å³": 17.8, "moment_μB": 0.0}, "jump_Å": 2.41, "neighbours_left_behind": 5, "other_atoms_that_moved_over_1_Å": [], "band": [[0.0, 0.0], [0.2, 0.05], [0.6, 0.17], [1.3, 0.67], [1.8, 0.35], [2.2, 0.22], [2.4, 0.19]], "moved_with_spin": false, "rise_in_the_cell's_pressure_from_start_to_top_GPa": 0.05, "estimated_change_at_a_relaxed_volume_eV": {"barrier": 0.0}}}, {"hop": 2, "cell": 1, "between_sites_of": "Ni", "barrier_eV": {"r²SCAN": 1.45, "PBEsol": 1.56, "RPBE": 1.21}, "end_over_start_eV": {"r²SCAN": 1.06, "PBEsol": 1.19, "RPBE": 0.91}, "substitution_energy_eV": {"r²SCAN": -0.79, "PBEsol": -0.83, "RPBE": -0.54}, "binding_to_the_vacancy_eV": {"r²SCAN": 0.44, "PBEsol": 0.43, "RPBE": 0.42}, "activation_over_the_host's_own_atom_eV": {"r²SCAN": -1.11, "PBEsol": -1.01, "RPBE": -1.08}, "barrier_of_the_host's_own_atom_eV": {"r²SCAN": 2.12, "PBEsol": 2.13, "RPBE": 1.87}, "vacancy's_formation_energy_with_no_guest_eV": {"r²SCAN": 0.81, "PBEsol": 0.81, "RPBE": 0.8}, "log10_of_the_hop's_rate_per_s": {"100 °C": {"r²SCAN": -6.8, "PBEsol": -8.2, "RPBE": -3.5, "spread": 4.7}, "400 °C": {"r²SCAN": 2.3, "PBEsol": 1.5, "RPBE": 4.1, "spread": 2.6}}, "in_r²SCAN": {"with_no_vacancy": {"distance_from_the_site_Å": 0.1, "neighbours": {"Ni": {"count": 6, "shortest_Å": 2.29, "mean_Å": 2.42}, "Ta": {"count": 5, "shortest_Å": 2.59, "mean_Å": 2.71}}, "charge_e": -0.97, "volume_Å³": 14.7, "moment_μB": 0.0}, "at_the_start": {"neighbours": {"Ni": {"count": 5, "shortest_Å": 2.3, "mean_Å": 2.39}, "Ta": {"count": 5, "shortest_Å": 2.54, "mean_Å": 2.66}}, "charge_e": -1.15, "volume_Å³": 15.4, "moment_μB": 0.0, "atoms_near": "Ni -1.80 1.32 -0.58; Ni 0.76 -1.77 -1.27; Ni 2.31 0.09 -0.44; Ni -2.19 -0.86 0.53; Ta -0.96 0.91 2.17; Ta 0.79 0.68 -2.33; Ta 1.11 -1.90 1.34; Ni -1.60 -0.57 -1.96; Ta 0.56 2.72 -0.02; Ta 1.84 1.05 1.93; Ta -1.37 -3.00 -0.77"}, "at_the_top": {"neighbours": {"Ni": {"count": 1, "shortest_Å": 2.27, "mean_Å": 2.27}, "Ta": {"count": 6, "shortest_Å": 2.37, "mean_Å": 2.54}}, "charge_e": -1.38, "volume_Å³": 17.0, "moment_μB": 0.0, "atoms_near": "Ni -1.74 -0.17 -1.46; Ta -0.85 2.20 -0.27; Ta 1.76 -1.52 -0.65; Ta -1.00 -2.23 0.24; Ta 2.04 1.54 -0.03; Ta -0.04 -0.32 2.56; Ta -2.56 -0.21 1.23; Ni 1.14 -2.56 1.67; Ta 2.78 -0.32 1.98; Ta 0.86 2.33 2.54; Ni 2.58 0.73 -2.35"}, "moving_most_across_the_top": "the guest", "at_the_end": {"neighbours": {"Ta": {"count": 8, "shortest_Å": 2.45, "mean_Å": 2.61}}, "charge_e": -1.65, "volume_Å³": 17.4, "moment_μB": 0.0}, "jump_Å": 2.68, "neighbours_left_behind": 7, "other_atoms_that_moved_over_1_Å": [], "band": [[0.0, 0.0], [0.1, 0.05], [0.6, 0.34], [1.2, 1.02], [1.7, 1.46], [2.1, 1.5], [2.3, 1.47], [2.7, 1.19], [2.7, 1.13]], "moved_with_spin": false, "rise_in_the_cell's_pressure_from_start_to_top_GPa": 1.22, "estimated_change_at_a_relaxed_volume_eV": {"barrier": 0.04}}}, {"hop": 3, "cell": 2, "between_sites_of": "Ta", "barrier_eV": {"r²SCAN": 1.0, "PBEsol": 0.88, "RPBE": 0.87}, "end_over_start_eV": {"r²SCAN": 0.47, "PBEsol": 0.42, "RPBE": 0.43}, "substitution_energy_eV": {"r²SCAN": -1.53, "PBEsol": -1.59, "RPBE": -1.28}, "binding_to_the_vacancy_eV": {"r²SCAN": 0.01, "PBEsol": -0.02, "RPBE": 0.01}, "activation_over_the_host's_own_atom_eV": {"r²SCAN": 0.74, "PBEsol": 0.73, "RPBE": 0.6}, "barrier_of_the_host's_own_atom_eV": {"r²SCAN": 0.25, "PBEsol": 0.17, "RPBE": 0.26}, "vacancy's_formation_energy_with_no_guest_eV": {"r²SCAN": 1.51, "PBEsol": 1.63, "RPBE": 1.46}, "log10_of_the_hop's_rate_per_s": {"100 °C": {"r²SCAN": -0.6, "PBEsol": 1.0, "RPBE": 1.2, "spread": 1.8}, "400 °C": {"r²SCAN": 5.7, "PBEsol": 6.6, "RPBE": 6.6, "spread": 0.9}}, "in_r²SCAN": {"with_no_vacancy": {"distance_from_the_site_Å": 0.7, "neighbours": {"Ni": {"count": 1, "shortest_Å": 2.26, "mean_Å": 2.26}, "Ta": {"count": 7, "shortest_Å": 2.47, "mean_Å": 2.67}}, "charge_e": -1.4, "volume_Å³": 17.3, "moment_μB": 0.0}, "at_the_start": {"neighbours": {"Ni": {"count": 3, "shortest_Å": 2.27, "mean_Å": 2.44}, "Ta": {"count": 6, "shortest_Å": 2.55, "mean_Å": 2.69}}, "charge_e": -1.25, "volume_Å³": 17.8, "moment_μB": 0.0, "atoms_near": "Ni -1.81 0.79 -1.11; Ni -1.58 -1.68 -0.17; Ta 2.49 -0.40 -0.37; Ta 0.79 -2.09 1.40; Ta -1.76 -0.12 2.02; Ni 1.83 2.00 -0.30; Ta 0.92 0.64 2.50; Ta -0.50 2.70 -0.08; Ta 0.54 -1.85 -1.99; Ni -2.82 1.97 1.02"}, "at_the_top": {"neighbours": {"Ni": {"count": 2, "shortest_Å": 2.23, "mean_Å": 2.28}, "Ta": {"count": 4, "shortest_Å": 2.51, "mean_Å": 2.74}}, "charge_e": -0.75, "volume_Å³": 18.0, "moment_μB": 0.0, "atoms_near": "Ni -2.12 0.71 -0.04; Ni 1.57 1.55 0.77; Ta 0.54 -2.30 -0.85; Ta 2.40 -0.79 0.85; Ta -0.68 2.45 1.04; Ni 1.60 -0.27 -2.35; Ni -1.64 -2.09 1.08; Ta -2.23 -1.55 -1.36; Ni -1.39 2.63 -1.39; Ni -2.06 0.56 -2.57; Ni 3.09 0.91 -1.15; Ni -0.38 -1.06 -3.28; Ta 1.40 3.01 -1.25; Ta 0.67 -2.40 2.58"}, "moving_most_across_the_top": "the guest", "at_the_end": {"neighbours": {"Ni": {"count": 4, "shortest_Å": 2.26, "mean_Å": 2.37}, "Ta": {"count": 5, "shortest_Å": 2.71, "mean_Å": 2.76}}, "charge_e": -0.84, "volume_Å³": 16.1, "moment_μB": 0.0}, "jump_Å": 2.16, "neighbours_left_behind": 4, "other_atoms_that_moved_over_1_Å": [], "band": [[0.0, 0.0], [0.2, 0.19], [0.7, 0.67], [1.2, 0.99], [1.7, 0.77], [2.1, 0.51], [2.2, 0.45]], "moved_with_spin": false, "rise_in_the_cell's_pressure_from_start_to_top_GPa": 0.01, "estimated_change_at_a_relaxed_volume_eV": {"barrier": 0.0}}}, {"hop": 4, "cell": 3, "between_sites_of": "Ta", "no_binding": "The guest's places with and without the vacancy are 1.0 Å apart, so the difference between two sites might count as binding.", "barrier_eV": {"r²SCAN": 0.73, "PBEsol": 0.73, "RPBE": 0.71}, "end_over_start_eV": {"r²SCAN": 0.32, "PBEsol": 0.32, "RPBE": 0.38}, "substitution_energy_eV": {"r²SCAN": -1.11, "PBEsol": -1.26, "RPBE": -0.98}, "barrier_of_the_host's_own_atom_eV": {"r²SCAN": 0.15, "PBEsol": 0.1, "RPBE": 0.17}, "vacancy's_formation_energy_with_no_guest_eV": {"r²SCAN": 2.99, "PBEsol": 3.06, "RPBE": 2.75}, "log10_of_the_hop's_rate_per_s": {"100 °C": {"r²SCAN": 3.0, "PBEsol": 3.0, "RPBE": 3.2, "spread": 0.2}, "400 °C": {"r²SCAN": 7.6, "PBEsol": 7.7, "RPBE": 7.8, "spread": 0.2}}, "in_r²SCAN": {"with_no_vacancy": {"distance_from_the_site_Å": 0.5, "neighbours": {"Ni": {"count": 2, "shortest_Å": 2.22, "mean_Å": 2.24}, "Ta": {"count": 6, "shortest_Å": 2.55, "mean_Å": 2.69}}, "charge_e": -1.13, "volume_Å³": 16.4, "moment_μB": 0.0}, "at_the_start": {"neighbours": {"Ni": {"count": 5, "shortest_Å": 2.25, "mean_Å": 2.38}, "Ta": {"count": 4, "shortest_Å": 2.72, "mean_Å": 2.78}}, "charge_e": -0.81, "volume_Å³": 17.0, "moment_μB": 0.0, "atoms_near": "Ni 1.18 1.06 1.60; Ni -0.10 -2.29 -0.37; Ni 0.25 0.73 -2.25; Ni -1.52 -0.87 -1.73; Ni 0.61 2.37 -0.45; Ta -2.57 -0.60 0.67; Ta -1.85 1.73 -1.05; Ta 1.66 -1.81 1.38; Ta -1.25 1.64 1.95; Ta 0.59 -1.62 -2.82; Ta -0.97 -2.81 1.99; Ta 0.49 -0.32 3.54"}, "at_the_top": {"neighbours": {"Ni": {"count": 3, "shortest_Å": 2.18, "mean_Å": 2.21}, "Ta": {"count": 2, "shortest_Å": 2.51, "mean_Å": 2.82}}, "charge_e": -0.5, "volume_Å³": 17.8, "moment_μB": 0.0, "atoms_near": "Ni 0.11 0.95 1.96; Ni -0.79 0.51 -1.98; Ni -0.48 2.20 -0.13; Ta 0.57 -1.91 1.52; Ni 2.01 1.88 0.70; Ni -2.47 -1.11 -1.27; Ni -1.05 -2.91 -0.25; Ta -0.43 -1.85 -2.48; Ni 1.36 -2.80 -0.97; Ta -2.88 1.49 -0.73; Ta 1.00 2.22 -2.34; Ta -2.31 1.44 2.23; Ta 2.49 -0.04 2.49"}, "moving_most_across_the_top": "the guest", "at_the_end": {"neighbours": {"Ni": {"count": 5, "shortest_Å": 2.24, "mean_Å": 2.36}, "Ta": {"count": 3, "shortest_Å": 2.64, "mean_Å": 2.88}}, "charge_e": -0.62, "volume_Å³": 17.0, "moment_μB": 0.0}, "jump_Å": 2.06, "neighbours_left_behind": 5, "other_atoms_that_moved_over_1_Å": [], "band": [[0.0, 0.0], [0.1, 0.08], [0.6, 0.48], [1.1, 0.75], [1.5, 0.59], [1.8, 0.44], [2.1, 0.4]], "moved_with_spin": false, "rise_in_the_cell's_pressure_from_start_to_top_GPa": 0.19, "estimated_change_at_a_relaxed_volume_eV": {"barrier": 0.01}}}], "run_times": ["r²SCAN relaxations and elastic bands in our DFT code, for a hop into a vacancy, 7 runs (99 atoms): 31 to 57 s each on one H100.", "searches for lower electronic states, and single points in r²SCAN, PBEsol and RPBE, in our DFT code, 6 runs (99 to 100 atoms): 58 to 183 s each on one H200.", "a search for paths on the learned potential PET-MAD-S 1.6, 4 runs (99 atoms): 470 to 669 s each on 4 vCPUs (AMD EPYC).", "searches for lower electronic states, and single points in r²SCAN, PBEsol and RPBE, in our DFT code, 9 runs (99 to 100 atoms): 56 to 209 s each on one H100.", "r²SCAN relaxations in our DFT code, of a guest on the host's site, 4 runs (100 atoms): 347 to 439 s each on 8 vCPUs (AMD EPYC 9755).", "r²SCAN relaxations and elastic bands in our DFT code, for a hop into a vacancy (99 atoms): 27 s on one H200.", "r²SCAN relaxation of an element's crystal in our DFT code, 3 runs (1 to 4 atoms): 7 to 27 s each on 8 vCPUs (AMD EPYC).", "PBEsol relaxation of an element's crystal in our DFT code, 3 runs (1 to 4 atoms): 7 to 21 s each on 8 vCPUs (AMD EPYC).", "RPBE relaxation of an element's crystal in our DFT code, 3 runs (1 to 4 atoms): 8 to 36 s each on 8 vCPUs (AMD EPYC)."]}